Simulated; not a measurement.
{"formula": "Ti8AuSn2", "space_group": "C2/m", "property": "electric field gradients and quadrupole couplings", "method": {"name": "r²SCAN", "program": "dft", "known_error": "These runs use the DFT code's usual PAW data, as the ground state did."}, "notes": ["The gradients are for atoms at rest. Vzz is the tensor's principal value of largest size. A coupling is the size of eQVzz/h, for the isotope's tabulated quadrupole moment Q (Stone, IAEA, INDC(NDS)-0833, 2021). A site's number counts its element's sites in the structure's order.", "Spin–orbit coupling is left out, which can move the gradients at and beside Au and Sn. In our tests it moved some heavy elements' by next to nothing, and Bi's in Bi₂Se₃ by over half.", "The gradients are those of the magnetic state, whose order, uneven filling of the orbitals or slight distortion can give a site a gradient or an asymmetry that the structure's symmetry forbids. Where it makes a site's atoms differ, the largest is given. An NQR line leaves out the hyperfine field of that order, which would split it.", "The remaining notes are on the crystal's structure and ground state.", "r²SCAN can give a metal moments that are too large, or that the real one lacks, and can choose the wrong order."], "caution": "Some of these results are doubtful; see the notes after them.", "structure": {"cell": {"a": 15.693, "b": 4.658, "c": 5.402, "beta": 92.14}, "sites": [["Ti", "4i", 0.0864, 0, 0.5494], ["Ti", "4i", 0.1707, 0, 0.1167], ["Ti", "4i", 0.2669, 0, 0.6599], ["Ti", "4i", 0.4544, 0, 0.7191], ["Au", "2a", 0, 0, 0], ["Sn", "4i", 0.3525, 0, 0.1936]], "relaxed_in": "r²SCAN", "starting_structure": "a calculated one from the Alexandria database"}, "values": {"sites": {"Ti1": {"Vzz_1e21_V_per_m2": 1.02, "asymmetry": 0.98, "isotope": "49Ti", "quadrupole_coupling_size_MHz": 6.1, "highest_NQR_line_MHz": 1.17}, "Ti2": {"Vzz_1e21_V_per_m2": -2.69, "asymmetry": 0.26, "isotope": "49Ti", "quadrupole_coupling_size_MHz": 16.1, "highest_NQR_line_MHz": 3.42}, "Ti3": {"Vzz_1e21_V_per_m2": -1.61, "asymmetry": 0.56, "isotope": "49Ti", "quadrupole_coupling_size_MHz": 9.63, "highest_NQR_line_MHz": 2.0}, "Ti4": {"Vzz_1e21_V_per_m2": 3.02, "asymmetry": 0.24, "isotope": "49Ti", "quadrupole_coupling_size_MHz": 18.0, "highest_NQR_line_MHz": 3.84}, "Au": {"Vzz_1e21_V_per_m2": -31.8, "asymmetry": 0.49, "Vzz_axis": "at 51° to its shortest bond (to Ti)", "isotope": "197Au", "quadrupole_coupling_size_MHz": 421, "highest_NQR_line_MHz": 219}, "Sn": {"Vzz_1e21_V_per_m2": 3.63, "asymmetry": 0.69}}}, "ground_state": {"method": "r²SCAN", "program": "dft", "energy_above_hull_meV_per_atom": 66, "magnetic_order": "antiferromagnetic"}, "notes_on_the_results": {"notes": ["By Löwdin's projections in the DFT code, Au's d orbitals hold 9.56 electrons, and dxy + dx²−y² − (dxz + dyz)/2 − dz² is +0.03, with z along the axis of Vzz. These counts move charge from anions to cations, so they compare only between sites with like neighbours, and to about 0.03 electron. A positive imbalance makes Vzz more positive, but uneven p orbitals, which aren't counted, often outweigh it.", "The gradient at Au is less sure than the known error says. Those of linear gold(I) were 11 to 38% too small, and those of square-planar gold(III) up to 1.9 mm/s off, most of all where the measured one is near zero.", "At Ti1, Ti2, Ti3, Ti4 and Sn, a coarser mesh of k-points may change the gradient by up to a quarter, or by 0.04 × 10²¹ V/m² where it is small.", "Where the asymmetry is near 1, Vzz's sign and axis say little."]}, "run_times": {"this_property": ["r²SCAN single point with electric field gradients (11 atoms, 972 k-points, spin-polarised): 2.9 min on 16 vCPUs (Intel Xeon).", "r²SCAN single point with electric field gradients on a coarser k-mesh as a check (11 atoms, 480 k-points, spin-polarised): 1.9 min on 16 vCPUs (Intel Xeon).", "r²SCAN single point (11 atoms, 480 k-points, spin-polarised): 69 s on 16 vCPUs (AMD EPYC).", "Together these used 95 vCPU-minutes."]}}